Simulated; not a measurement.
{"formula": "MnTa6C3S6", "space_group": "C2/m", "property": "Bader charges", "method": {"name": "r²SCAN, with Bader's analysis of the density", "program": "our DFT code", "known_error": "In our tests on over 100 crystals, our DFT code's and VASP's mean charges of an element differed by 0.01 e in the median, and by about 0.3 e at most, in perchlorates, where our DFT code's match a calculation with all the electrons."}, "notes": ["A Bader charge is not an oxidation state: in a salt it's usually smaller, and in an alloy it also counts how the atoms share the space.", "Our own script averages the atoms' charges, and gives any maximum of the density on a bond between two like atoms of a non-metal or metalloid to those atoms.", "Electrons between the atoms, as in an electride, count as an atom's unless the density has a maximum there.", "The values leave out spin–orbit coupling.", "The remaining notes are on the crystal's structure and ground state.", "r²SCAN can give a metal moments that are too large, or that the real one lacks, and can choose the wrong order."], "values": {"mean_charges_e": {"Mn": 1.3, "Ta": 1.88, "C": -2.05, "S": -1.07}, "mean_basin_volumes_Å3": {"Mn": 11.1, "Ta": 11.6, "C": 11.8, "S": 22.6}}, "structure": {"cell": {"a": 5.746, "b": 9.956, "c": 9.005, "beta": 102.25}, "sites": [["Mn", "2a", 0, 0, 0], ["Ta", "4i", 0.1241, 0, 0.373], ["Ta", "8j", 0.1237, 0.3334, 0.3705], ["C", "2d", 0, 0.5, 0.5], ["C", "4h", 0, 0.1679, 0.5], ["S", "4i", 0.2738, 0, 0.8152], ["S", "8j", 0.2296, 0.1677, 0.1854]], "relaxed_in": "r²SCAN", "starting_structure": "a calculated one from the Materials Project"}, "ground_state": {"method": "r²SCAN", "program": "our DFT code", "energy_above_hull_meV_per_atom": 0, "magnetic_order": "antiferromagnetic"}, "run_times": {"this_property": ["Our DFT code, r²SCAN single point with Bader charges (32 atoms, 243 k-points, spin-polarised): 2.4 min on 16 vCPUs (AMD EPYC)."]}}